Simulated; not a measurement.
{"formula": "InN", "space_group": "P6_3mc", "property": "the optical frequencies, with the atoms that move in each", "method": {"name": "lattice dynamics at Γ, starting from the crystal as relaxed in LAK", "program": "VASP 6.6.1", "run_in": "LAK", "as_run": ["VASP calculated the vibrations at Γ from displacements in LAK, for the relaxed crystal."], "in_general": "The harmonic frequencies at the zone centre of the primitive cell are calculated in the ground state's own method and magnetic order, for a metal or an insulator. They leave out the longitudinal shift, anharmonicity and the rest of the zone, so they can't show that a crystal is stable. Against 15 or more crystals' measurements, r²SCAN's and HSE06's highest frequency was typically 2 or 3% off, more if soft. Our DFT code gives the force constants, or VASP the forces on displaced atoms, from which our own scripts take them. The scripts impose the crystal's symmetry and the acoustic sum rule, and find the modes."}, "notes": ["VASP calculated the vibrations at Γ from displacements in LAK, for the relaxed crystal."], "values": {"lowest_optical_vibration_at_Γ_in_cm⁻¹": 91, "highest_vibration_at_Γ_without_the_longitudinal_shift_in_cm⁻¹": 567}, "structure": {"cell": {"a": 3.589, "c": 5.787}, "sites": [["In", "2b", "1/3", "2/3", 0], ["N", "2b", "1/3", "2/3", 0.3796]], "relaxed_in": "LAK", "starting_structure": "a measured one from the Crystallography Open Database"}, "notes_on_the_results": {"notes": ["Optical vibrations at Γ in cm⁻¹, each with the element that has the largest share of its kinetic energy: 91 (×2, 92% In), 225 (100% In), 434 (89% N), 462 (×2, 89% N), 476 (×2, 92% N), 567 (100% N). In a polar crystal these are the transverse frequencies.", "Each element's frequency in cm⁻¹, if one of its atoms moved in every primitive cell, all in step, with the other atoms held, as a root mean square over sites and directions: In 168 and N 463. That leaves out the forces between an atom and its own copies, the nearest 3.6 Å away, so an atom that moved alone could be far faster. The root mean square of all the frequencies at Γ, with the three acoustic ones as zero, is 348 cm⁻¹."]}, "run_times": {"this_calculation": ["VASP, LAK forces in one displaced cell for Γ phonons, 4 runs (4 atoms, 847 k-points): 1.7 to 2.2 min each on 16 vCPUs, summing to 7.7 min."]}}